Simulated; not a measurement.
{"formula": "Fe8Sn", "space_group": "I4/mmm", "property": "plasma frequency and Fermi velocity", "method": {"name": "r²SCAN", "program": "The DFT code and BoltzTraP2 26.3.1", "known_error": "In our tests on 28 metals, its plasma frequencies missed the measured ones by 13% in the median and were mostly too high, most of all in the magnets Fe and FeSn, at 1.7 and 2.6 times the measured."}, "notes": ["BoltzTraP2 interpolated the bands from 2905 irreducible k-points. The sums over the Fermi surface are at 300 K, without spin–orbit coupling. The plasma frequency is Drude's, unscreened. All electrons are taken to have one mean free path λ, which isn't calculated. Correlations that make electrons heavier are left out.", "These are the figures of the magnetic order that is given, and can change much with that order.", "The remaining notes are on the crystal's structure and ground state.", "r²SCAN puts the magnetic metals Cr, Fe and Co too low in energy beside many of their compounds, so one that has been made can seem unstable, most of all where that element is among its competing phases. r²SCAN puts grey tin, the reference for Sn, about 0.1 eV per atom too far below white tin, the metal (against the real difference in Mehl et al., arXiv:2010.07168). So a metal's formation energy can be about 0.1 eV too high for each Sn atom, as our fit to measured intermetallics also finds, with a wide scatter. That changes its energy above the hull only where elemental Sn is a competing phase.", "r²SCAN can give a metal moments that are too large, or that the real one lacks, and can choose the wrong order."], "structure": {"cell": {"a": 7.545, "c": 4.09}, "sites": [["Fe", "8h", 0.3298, 0.3298, 0], ["Fe", "8i", 0.3426, 0, 0], ["Sn", "2a", 0, 0, 0]], "relaxed_in": "r²SCAN", "starting_structure": "a calculated one from the Alexandria database"}, "values": {"plasma_frequency_eV": 5.25, "rms_fermi_velocity_1e5_m_per_s": 4.42, "resistivity_times_mean_free_path_1e-16_ohm_m2": 10.8, "lowest_plasma_frequency_eV": 5.13, "highest_plasma_frequency_eV": 5.5, "resistivity_times_mean_free_path_along_best_axis_1e-16_ohm_m2": 9.32, "resistivity_times_mean_free_path_along_worst_axis_1e-16_ohm_m2": 11.7, "spin_polarisation_of_current_percent": 70}, "ground_state": {"method": "r²SCAN", "program": "dft", "energy_above_hull_meV_per_atom": 125, "magnetic_order": "ferromagnetic"}, "notes_on_the_results": {"notes": ["The plasma frequency is 5.13 eV in the ab plane and 5.50 along c, with a root mean square of 5.25.", "The resistivity times λ is 11.7 × 10⁻¹⁶ Ω m² in the ab plane and 9.32 along c, with a harmonic mean of 10.8.", "The mean plasma frequency is 4.85 eV for the majority spin and 2.03 eV for the minority spin, which add in squares. In these sums the two spins have 0.16 and 0.54 states per eV and atom, with root-mean-square velocities of 8.61 and 1.94 × 10⁵ m/s. With one relaxation time, the current's spin polarisation is 70%, in favour of the majority spin."]}, "run_times": {"this_property": ["r²SCAN single point with band energies, 18 runs (9 atoms, 768 k-points, spin-polarised): from 15 s (bands at 78 k-points) to 29 s (bands at 320 k-points) on 16 vCPUs (AMD EPYC), summing to 6.5 min.", "BoltzTraP2, band interpolation and Boltzmann transport, 5 runs (9 atoms): from 19 s (14 bands, 78 irreducible k-points) to 1.9 min (15 bands, 2,905 irreducible k-points) on 4 vCPUs (AMD EPYC), summing to 3.7 min.", "Together these used 2.0 vCPU-hours."]}}